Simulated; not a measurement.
{"formula": "C12H14Cl4N2O2U", "space_group": "P-1", "property": "spin–orbit splittings at the band edges", "method": {"name": "r²SCAN with spin–orbit coupling", "program": "dft", "known_error": "In our tests on 11 semiconductors with no atom heavier than tellurium, r²SCAN's split-off energies were typically 5% under the measured ones (in Carrier and Wei, arXiv:cond-mat/0403409), while its gaps are usually too narrow, and its spin splittings have had only one test against measurement (Sakano et al., arXiv:1205.3005)."}, "notes": ["The bands, and so the gap, were made self-consistent with spin–orbit coupling, with no atom moved.", "The crystal has an inversion, which with time reversal keeps every level twofold, so no band's spins are split.", "Coordinates of k are in the reciprocal axes of the conventional cell.", "The remaining notes are on the crystal's structure and ground state.", "In a crystal of molecules, the gap in r²SCAN+rVV10 was typically 35 to 45% narrower than by G₀W₀ in our tests.", "With spin–orbit coupling a gap in r²SCAN+rVV10 is usually too narrow, so it needn't be nearer the real one than the gap without."], "values": {"r²SCAN_gap_without_the_coupling_eV": 2.63, "r²SCAN_gap_with_the_coupling_eV": 2.35, "valence_top_at": "near k = (0.08, −0.29, 0.33)", "conduction_bottom_at": "zone-boundary point k = (0, 0, 0.5)", "valence_spin_splitting_meV": 0, "valence_spin_splitting_coefficient_α_eV_Å": 0, "conduction_spin_splitting_meV": 0, "conduction_spin_splitting_coefficient_α_eV_Å": 0}, "structure": {"cell": {"a": 6.857, "b": 8.209, "c": 8.556, "alpha": 83.5, "beta": 71.83, "gamma": 65.57}, "sites": [["N", "2i", 0.4743, 0.2853, 0.7783], ["H", "2i", 0.0832, 0.4886, 0.6483], ["H", "2i", 0.0964, 0.7938, 0.5612], ["H", "2i", 0.1953, 0.318, 0.4969], ["H", "2i", 0.2986, 0.5095, 0.9309], ["H", "2i", 0.3453, 0.9355, 0.3766], ["H", "2i", 0.3792, 0.2225, 0.8539], ["H", "2i", 0.4689, 0.3295, 0.2392], ["U", "1a", 0, 0, 0], ["C", "2i", 0.1141, 0.4626, 0.5183], ["C", "2i", 0.2262, 0.723, 0.4524], ["C", "2i", 0.2614, 0.5504, 0.4134], ["C", "2i", 0.3608, 0.8034, 0.3539], ["C", "2i", 0.4343, 0.4638, 0.2737], ["C", "2i", 0.4348, 0.4506, 0.8213], ["O", "2i", 0.2148, 0.7961, 0.0321], ["Cl", "2i", 0.1654, 0.1924, 0.1163], ["Cl", "2i", 0.2614, 0.0176, 0.7015]], "relaxed_in": "r²SCAN+rVV10", "starting_structure": "a measured one from the Crystallography Open Database"}, "ground_state": {"method": "r²SCAN+rVV10", "program": "dft", "energy_above_hull_meV_per_atom": 145, "magnetic_order": "none"}, "notes_on_the_results": {"notes": ["Without the coupling, neither edge is a threefold level that lies clear of the other bands, so no split-off energy is given."]}, "run_times": {"this_property": ["r²SCAN single point, 2 runs (35 atoms): 10 s (36 k-points) and 14 s (120 k-points) on 16 vCPUs (AMD EPYC).", "r²SCAN single point with band energies, 2 runs (35 atoms, 36 k-points): 13 s (bands at 46 k-points) and 17 s (bands at 126 k-points) on 16 vCPUs.", "r²SCAN+SOC single point with band energies (35 atoms, 36 k-points, with a search for the band edges over many further k-points): 21 s on 16 vCPUs (AMD EPYC).", "Together these used 20 vCPU-minutes."]}}